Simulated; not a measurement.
{"formula": "ZnGeF4", "space_group": "C2/c", "property": "phonon spectrum", "method": {"name": "harmonic phonons by finite displacements in r²SCAN+rVV10", "program": "The DFT code for the forces and phonopy 4.13 for the interpolation, with our own scripts for the force constants and sums", "known_error": "In our tests of r²SCAN on insulators without moments, the highest optical frequency at Γ, without any longitudinal shift, was typically 1.3% from the measured one (91 crystals) and the entropy at 298 K 1.2% (62), with nine in ten within about 6 and 4%, but one soft polar mode was 30% too low."}, "notes": ["The force constants are from frozen waves at 9 distinct wavevectors, on a superlattice that is at least 13 Å across. One further wave was calculated apart, and the interpolation doesn't use it.", "The LO–TO splitting is from Born charges and ε∞ found by perturbation theory with r²SCAN.", "The optical frequencies at Γ are without the shift of the longitudinal modes.", "The sums over the modes are given whether or not the crystal survives to each temperature, and leave out anharmonicity and thermal expansion.", "An instability between the calculated wavevectors could be missed, as could a weak one to a uniform strain.", "The Debye temperature is that of a Debye spectrum with the same mean frequency, and can lie far from the usual one, which rests on the sound waves.", "Wavevectors q are in the reciprocal axes of the conventional cell. After ≡ comes the shortest equivalent one.", "The remaining notes are on the crystal's structure and ground state.", "The gap of a halide in r²SCAN+rVV10 is typically 25 to 35% too narrow, by our tests."], "caution": "Some of these results are doubtful; see the notes after them.", "values": {"has_imaginary_modes": null, "highest_frequency_cm-1": 566, "optical_frequencies_at_gamma_cm-1": [46, 69, 78, 101, 110, 125, 135, 140, 154, 162, 164, 166, 181, 191, 198, 212, 215, 234, 234, 272, 274, 275, 282, 295, 313, 322, 344, 351, 384, 411, 419, 495, 555], "highest_longitudinal_frequency_at_gamma_cm-1": 564, "frequencies_at_zone_boundary_cm-1": {"q = (1, 0, 0) ≡ (0, 1, 0)": [9, 32, 33, 57, 64, 77, 95, 123, 128, 129, 150, 159, 160, 161, 165, 173, 186, 210, 210, 223, 233, 234, 272, 276, 277, 280, 297, 314, 326, 344, 385, 415, 418, 427, 552, 555], "q = (1/2, 1/2, 1/2)": [44, 63, 84, 85, 101, 102, 114, 120, 121, 127, 154, 156, 159, 165, 170, 182, 198, 208, 210, 228, 233, 235, 256, 265, 265, 293, 317, 324, 331, 350, 357, 402, 442, 487, 505, 512], "q = (1/2, 1/2, 0)": [47, 55, 83, 85, 95, 101, 106, 107, 112, 118, 127, 135, 147, 148, 203, 205, 215, 216, 231, 233, 240, 250, 271, 272, 276, 286, 305, 309, 334, 337, 359, 377, 481, 487, 497, 547], "q = (1, 0, 1/2)": [48, 48, 82, 82, 101, 101, 105, 105, 125, 125, 144, 144, 153, 153, 188, 188, 210, 210, 229, 229, 230, 230, 253, 253, 282, 282, 309, 309, 328, 328, 402, 402, 436, 436, 517, 517], "q = (0, 0, 1/2)": [51, 51, 65, 65, 98, 98, 110, 110, 121, 121, 142, 142, 154, 154, 197, 197, 211, 211, 218, 218, 241, 241, 254, 254, 281, 281, 323, 323, 328, 328, 395, 395, 426, 426, 520, 520]}, "dispersion_cm-1": {"(ζ, 0, 0)": {"ζ = 0": [0, 0, 0, 46, 69, 78, 104, 113, 125, 135, 140, 162, 164, 165, 166, 191, 198, 211, 215, 234, 234, 247, 274, 275, 275, 282, 313, 322, 340, 344, 351, 384, 419, 495, 526, 555], "ζ = 1/2*": [49, 54, 82, 85, 98, 100, 104, 106, 114, 116, 132, 134, 143, 150, 201, 206, 214, 216, 231, 233, 240, 252, 271, 272, 277, 291, 295, 313, 334, 338, 364, 374, 481, 487, 497, 547], "ζ = 1": [9, 32, 33, 57, 64, 77, 95, 123, 128, 129, 150, 159, 160, 161, 165, 173, 186, 210, 210, 223, 233, 234, 272, 276, 277, 280, 297, 314, 326, 344, 385, 415, 418, 427, 552, 555]}, "(0, ζ, 0)": {"ζ = 0": [0, 0, 0, 46, 69, 78, 101, 110, 125, 135, 140, 154, 164, 165, 170, 181, 191, 210, 212, 223, 234, 234, 272, 275, 279, 282, 295, 313, 324, 344, 384, 411, 419, 427, 552, 555], "ζ = 1/2": [4, 22, 23, 52, 67, 77, 99, 116, 127, 133, 144, 156, 162, 163, 168, 177, 189, 210, 211, 223, 233, 234, 272, 275, 278, 281, 296, 313, 325, 344, 385, 413, 419, 427, 552, 555], "ζ = 1": [9, 32, 33, 57, 64, 77, 95, 123, 128, 129, 150, 159, 160, 161, 165, 173, 186, 210, 210, 223, 233, 234, 272, 276, 277, 280, 297, 314, 326, 344, 385, 415, 418, 427, 552, 555]}, "(0, 0, ζ)": {"ζ = 0": [0, 0, 0, 46, 69, 78, 104, 118, 125, 135, 140, 161, 162, 164, 165, 191, 198, 212, 215, 234, 234, 265, 272, 274, 275, 282, 301, 313, 322, 344, 351, 384, 419, 495, 555, 564], "ζ = 1/4": [42, 44, 66, 74, 80, 104, 104, 116, 116, 131, 135, 143, 155, 160, 194, 201, 206, 216, 219, 225, 242, 261, 269, 271, 290, 293, 308, 310, 321, 339, 352, 373, 456, 482, 510, 553], "ζ = 1/2": [51, 51, 65, 65, 98, 98, 110, 110, 121, 121, 142, 142, 154, 154, 197, 197, 211, 211, 218, 218, 241, 241, 254, 254, 281, 281, 323, 323, 328, 328, 395, 395, 426, 426, 520, 520]}}, "density_of_states": {"bin_width_cm-1": 40, "percent_of_modes": [2, 9, 13, 14, 8, 14, 10, 8, 7, 4, 3, 3, 3, 3, 0]}, "mean_frequency_cm-1": 231, "mean_frequency_by_element_cm-1": {"Zn": 181, "Ge": 165, "F": 260}, "debye_temperature_of_the_mean_frequency_K": 443, "widest_gap_cm-1": 0, "zero_point_energy_meV_per_atom": 42.9, "vibrational_free_energy_meV_per_atom": {"50 K": 42, "100 K": 39, "200 K": 24, "298 K": -1, "600 K": -118, "1000 K": -332}, "vibrational_entropy_J_per_K_mol_atoms": {"50 K": 3.0, "100 K": 9.0, "200 K": 20.2, "298 K": 28.5, "600 K": 44.8, "1000 K": 57.3}, "isochoric_heat_capacity_J_per_K_mol_atoms": {"50 K": 5.4, "100 K": 12.3, "200 K": 19.4, "298 K": 22.0, "600 K": 24.1, "1000 K": 24.6}, "isochoric_specific_heat_at_298_K_J_per_g_K": 0.618, "mean_on_site_force_constant_N_per_m": {"Zn": 179, "Ge": 161, "F": 94}, "rms_displacement_along_one_axis_at_298_K_Å": null, "rms_displacement_along_one_axis_at_0_K_Å": null, "rms_displacement_by_axis_at_298_K_Å": null}, "structure": {"cell": {"a": 6.722, "b": 13.923, "c": 4.52, "beta": 129.4}, "sites": [["Zn", "4e", 0, 0.1885, 0.25], ["Ge", "4e", 0, 0.5921, 0.25], ["F", "8f", 0.1464, 0.3041, 0.6452], ["F", "8f", 0.181, 0.1085, 0.6918]], "relaxed_in": "r²SCAN+rVV10", "starting_structure": "a calculated one from the Alexandria database"}, "ground_state": {"method": "r²SCAN+rVV10", "program": "dft", "energy_above_hull_meV_per_atom": 136, "magnetic_order": "none"}, "notes_on_the_results": {"notes": ["No mode is imaginary at the wavevectors that were calculated. Between them the interpolation dips to 11i cm⁻¹ in a few modes, which is probably its own error. Calculated directly at q = (0, 1/2, 0), where it gave 7i, the lowest mode is 4 cm⁻¹. At its other dips, calculated directly, the lowest mode is 19 cm⁻¹ at q = (3/8, 7/8, −1/8).", "The mode of 9 cm⁻¹ at the zone-boundary point q = (1, 0, 0) ≡ (0, 1, 0) is within the calculation's noise of zero, and so might be imaginary.", "The zone's boundary is listed only where a wave doubles the cell. The softest mode there has 37% of its kinetic energy on Ge, 33% on F and 30% on Zn.", "The spectrum has no gap wider than 6 cm⁻¹.", "The displacements are unsettled and may be far off, and the sums at 50 to 200 K are less sure than the rest, since they rest on the longest waves, which the interpolation makes too soft.", "The dispersion's lines are in the reciprocal axes of the conventional cell, and run from Γ up to the wave that doubles the primitive cell. A point with * is interpolated, which is least sure for the lowest branches, and can make a real mode imaginary. At ζ = 0 the longitudinal modes have their shift for that direction. Here the interpolation may well make the lowest modes too soft."]}, "run_times": {"this_property": ["r²SCAN+rVV10 single point, 46 runs (12 atoms): from 10 s to 30 s (both of those: 96 k-points) on 4 vCPUs, summing to 13 min.", "r²SCAN+rVV10 single point, 229 runs: from 7 s (24 atoms, 48 k-points) to 77 s (96 atoms, 18 k-points) on 16 vCPUs, summing to 75 min.", "r²SCAN DFPT permittivity and Born charges with their ground state (12 atoms, 60 k-points, further k-points of its own for the field's response): 11 s on 16 vCPUs (AMD EPYC).", "phonopy, phonon spectrum and thermal properties from given force constants, 2 runs (12 atoms): 6 s each on 4 vCPUs (AMD EPYC).", "phonopy, phonon density of states from given force constants (12 atoms): 4 s on 4 vCPUs (AMD EPYC).", "phonopy, phonon dispersion from given force constants (12 atoms): 1 s on 4 vCPUs (AMD EPYC).", "Together these used 21 vCPU-hours."]}}